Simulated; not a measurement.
{"series": "Zr in the voids of amorphous equal alloys of Ta", "what_changes": "the other metal", "about": "These values are gathered from the members' own records, and the series may have further members that aren't given here. A pair of members is compared in the methods that have both. The methods disagree on it if two put it in opposite orders, each by more than any stated margin, and it's otherwise too close to tell if one is within that margin. Signs are counted likewise. A percentage is null where the mean size is within the margin. Agreement between methods doesn't show that they're right.", "quantities": [{"quantity": "the mean solution energy of an extra atom that was put into a void, against its element, in eV", "methods_and_checks": ["Plane-wave PAW DFT, on paths that a learned potential proposed, in cells of 100 to 120 atoms that learned potentials quenched. The other methods are single points on them, and PBEsol's and RPBE's are scaled to their own volumes. This missed its check. In 16 scored cases in glasses of metals alone, the main method's mean barrier was on average 48% from the measured activation energy of diffusion (Hahn et al., 1987; Dörner and Mehrer, 1991; Sharma et al., 1994; Faupel et al., 2003; Rigoni et al., 2024), and too low in all, where our mark was 20%. So these single hops' barriers and rates shouldn't be taken for those of long-range diffusion. Changes between guests in one glass were off by a mean of 0.18 eV, or 65% of their measured size, and 8 of the 8 over 0.3 eV had the right sign. Ag's mean barrier in CuZr was 32% over a doubtful measurement that we had set aside beforehand. No solution energy was checked. Sites differ, so in nitrides and carbides a case's mean solution energy has a standard error of about 0.24 eV (34% of its typical size), and its mean barrier one of 0.23 eV (18%). In other hosts those are 0.16 eV (26%) and 0.18 eV (16%)."], "members": [{"member": "amorphous Co₅₀Ta₅₀"}, {"member": "amorphous Ni₅₀Ta₅₀", "note": "In 4 of 6 places it took a host atom's site.", "r²SCAN": 0.71, "PBEsol": 0.62, "RPBE": 0.62}, {"member": "amorphous Cu₅₀Ta₅₀", "note": "In 4 of 6 places it took a host atom's site. Its record has doubts on 1 of 6 places.", "r²SCAN": 0.49, "PBEsol": 0.45, "RPBE": 0.5}, {"member": "amorphous Ru₅₀Ta₅₀", "note": "In 2 of 6 places it took a host atom's site. Its record has doubts on 1 of 6 places.", "r²SCAN": 0.4, "PBEsol": 0.32, "RPBE": 0.36}]}, {"quantity": "the mean barrier of the lowest single hop that was found from where it came to rest, in eV", "methods_and_checks": ["Plane-wave PAW DFT, on paths that a learned potential proposed, in cells of 100 to 120 atoms that learned potentials quenched. The other methods are single points on them, and PBEsol's and RPBE's are scaled to their own volumes. This missed its check. In 16 scored cases in glasses of metals alone, the main method's mean barrier was on average 48% from the measured activation energy of diffusion (Hahn et al., 1987; Dörner and Mehrer, 1991; Sharma et al., 1994; Faupel et al., 2003; Rigoni et al., 2024), and too low in all, where our mark was 20%. So these single hops' barriers and rates shouldn't be taken for those of long-range diffusion. Changes between guests in one glass were off by a mean of 0.18 eV, or 65% of their measured size, and 8 of the 8 over 0.3 eV had the right sign. Ag's mean barrier in CuZr was 32% over a doubtful measurement that we had set aside beforehand. No solution energy was checked. Sites differ, so in nitrides and carbides a case's mean solution energy has a standard error of about 0.24 eV (34% of its typical size), and its mean barrier one of 0.23 eV (18%). In other hosts those are 0.16 eV (26%) and 0.18 eV (16%)."], "members": [{"member": "amorphous Co₅₀Ta₅₀"}, {"member": "amorphous Ni₅₀Ta₅₀", "note": "In 4 of 6 places it took a host atom's site.", "r²SCAN": 1.58, "PBEsol": 1.54, "RPBE": 1.39}, {"member": "amorphous Cu₅₀Ta₅₀", "note": "In 4 of 6 places it took a host atom's site. Its record has doubts on 1 of 6 places.", "r²SCAN": 1.34, "PBEsol": 1.36, "RPBE": 1.16}, {"member": "amorphous Ru₅₀Ta₅₀", "note": "In 2 of 6 places it took a host atom's site. Its record has doubts on 1 of 6 places.", "r²SCAN": 1.74, "PBEsol": 1.79, "RPBE": 1.6}]}, {"quantity": "the mean energy at that hop's top, against the guest's element, in eV", "methods_and_checks": ["Plane-wave PAW DFT, on paths that a learned potential proposed, in cells of 100 to 120 atoms that learned potentials quenched. The other methods are single points on them, and PBEsol's and RPBE's are scaled to their own volumes. This missed its check. In 16 scored cases in glasses of metals alone, the main method's mean barrier was on average 48% from the measured activation energy of diffusion (Hahn et al., 1987; Dörner and Mehrer, 1991; Sharma et al., 1994; Faupel et al., 2003; Rigoni et al., 2024), and too low in all, where our mark was 20%. So these single hops' barriers and rates shouldn't be taken for those of long-range diffusion. Changes between guests in one glass were off by a mean of 0.18 eV, or 65% of their measured size, and 8 of the 8 over 0.3 eV had the right sign. Ag's mean barrier in CuZr was 32% over a doubtful measurement that we had set aside beforehand. No solution energy was checked. Sites differ, so in nitrides and carbides a case's mean solution energy has a standard error of about 0.24 eV (34% of its typical size), and its mean barrier one of 0.23 eV (18%). In other hosts those are 0.16 eV (26%) and 0.18 eV (16%)."], "members": [{"member": "amorphous Co₅₀Ta₅₀"}, {"member": "amorphous Ni₅₀Ta₅₀", "note": "In 4 of 6 places it took a host atom's site.", "r²SCAN": 2.29, "PBEsol": 2.17, "RPBE": 2.01}, {"member": "amorphous Cu₅₀Ta₅₀", "note": "In 4 of 6 places it took a host atom's site. Its record has doubts on 1 of 6 places.", "r²SCAN": 1.83, "PBEsol": 1.81, "RPBE": 1.66}, {"member": "amorphous Ru₅₀Ta₅₀", "note": "In 2 of 6 places it took a host atom's site. Its record has doubts on 1 of 6 places.", "r²SCAN": 2.14, "PBEsol": 2.1, "RPBE": 1.97}]}]}